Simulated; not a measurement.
{"material": "amorphous Ga₀.₈Mg₀.₂O₁.₄ on GaN", "family": "amorphous insulators on GaN and silicon carbide", "design": {"channel": "GaN", "host": "Ga", "guest": "Mg", "share": 0.2, "nitrogen": 0}, "what": "one cell of amorphous Ga₀.₈Mg₀.₂O₁.₄", "formula": "Ga40Mg10O70", "method": "Quenched from the melt with the learned potential PET-MAD, which also gave the vibrations, and relaxed with its cell in r²SCAN (our DFT code). The gap with vibrations is from one snapshot, so its difference from the gap at rest is noisy. A gap is at Γ. It passes over one filled level for every 20 anions, and up to as many empty ones that are spread over fewer than ten atoms. The optical permittivity is from r²SCAN in VASP.", "check_against_measurements": {"summary": "Barriers for holes were compared with 18 photoemission values from three groups, mostly of simple oxides on GaN. A change of insulator within one group's values was 0.63 eV off, against 1.03 eV for predicting no change, but among the metal oxides alone it was hardly better than predicting no change. Barriers for electrons failed the same check (1.6 eV off, no better than no change), and oxynitrides, the interface's own dipole and the other properties are unchecked.", "properties": {"barrier for holes": {"bar": "missed, with an error in a change of 0.63 eV, where 0.5 was allowed and predicting no change gives 1.03", "least_change_taken_as_resolved": "0.65 eV"}}, "failed": {"barrier for electrons": "an error in a change of 1.63 eV, against a bar of 0.50 and 1.60 for predicting no change"}}, "known_limit": "Against 12 measured cases on GaN and SiC, ten of this method's conduction edges were within about 0.8 eV, as often high as low. MgO's was about 3 eV too low, and that of an oxide of Al and Ti 1.5 eV too high. So a change in the barrier for electrons between insulators was no better than predicting none.", "caveats": ["By our own rule, a cell is partly crystallised if its cations' strongest Bragg peak is over half a perfect crystal's. Glassy ones have 0.15 to 0.4 of it, and some lie between.", "The hybrid's gaps of these glasses can miss those of real films by about 2 eV either way. Silica's is 9.9 eV against a measured 8.9 (Afanas'ev and Stesmans, 2000), and MgO's barriers on GaN are 2.3 eV for holes and 0.1 for electrons, against a measured 1.2 and 2.8 (Supardan and colleagues, 2019)."], "quench_ps": 13.8, "partly_crystallised": false, "density_g_cm3": 4.593, "optical_permittivity_zz": 3.238, "gap_ev": {"r2scan": 2.916, "hse06": 4.067, "dielectric_dependent_pbe0": 5.4, "dielectric_dependent_pbe0_with_vibrations": 5.156}, "cations": {"Ga": {"anions_around": 4.425, "median_bond_angstrom": 1.881}, "Mg": {"anions_around": 4.7, "median_bond_angstrom": 2.021}}, "largest_force_left_ev_angstrom": 0.05, "structure_from_learned_potential": {"lattice_angstrom": [[11.492, 0.0, 0.0], [0.0, 11.492, 0.0], [0.0, 0.0, 11.492]], "sites_fractional": [["O", 0.4399, 0.1533, 0.4805], ["O", 0.6426, 0.8319, 0.5827], ["Mg", 0.3446, 0.3796, 0.189], ["O", 0.2891, 0.5024, 0.5381], ["O", 0.6901, 0.5317, 0.2738], ["Ga", 0.1228, 0.7245, 0.3809], ["Ga", 0.0995, 0.8881, 0.0158], ["O", 0.1326, 0.4114, 0.3294], ["O", 0.4937, 0.3656, 0.6222], ["Mg", 0.768, 0.5795, 0.1218], ["O", 0.1013, 0.5226, 0.8944], ["O", 0.9389, 0.4913, 0.13], ["Ga", 0.8753, 0.3254, 0.118], ["O", 0.6853, 0.9397, 0.079], ["Ga", 0.73, 0.6726, 0.8896], ["O", 0.1376, 0.7343, 0.0321], ["Ga", 0.5109, 0.4136, 0.7731], ["O", 0.4799, 0.1974, 0.7716], ["O", 0.0738, 0.5428, 0.6156], ["Ga", 0.6193, 0.133, 0.8321], ["Ga", 0.7314, 0.575, 0.4227], ["Mg", 0.006, 0.9581, 0.6996], ["Ga", 0.5653, 0.9632, 0.6337], ["Ga", 0.9911, 0.4794, 0.2821], ["Ga", 0.9888, 0.9902, 0.4002], ["O", 0.8283, 0.7415, 0.1602], ["O", 0.6116, 0.6731, 0.9993], ["O", 0.9084, 0.3412, 0.952], ["Ga", 0.3355, 0.5936, 0.675], ["O", 0.2831, 0.4582, 0.7547], ["Mg", 0.8089, 0.8204, 0.7207], ["O", 0.0582, 0.1254, 0.7347], ["O", 0.2191, 0.9182, 0.1251], ["Ga", 0.7078, 0.8699, 0.4373], ["O", 0.181, 0.7589, 0.5285], ["Ga", 0.3265, 0.8304, 0.5516], ["Mg", 0.4685, 0.661, 0.9055], ["O", 0.3302, 0.9184, 0.4174], ["O", 0.8453, 0.1597, 0.102], ["O", 0.1249, 0.1071, 0.0277], ["Ga", 0.1188, 0.2426, 0.2989], ["Ga", 0.9469, 0.4465, 0.6084], ["Ga", 0.5881, 0.3417, 0.0034], ["Ga", 0.8024, 0.3211, 0.4274], ["O", 0.2238, 0.6988, 0.7494], ["Ga", 0.2737, 0.0645, 0.1247], ["O", 0.6197, 0.1773, 0.9882], ["O", 0.5044, 0.341, 0.148], ["O", 0.0574, 0.3272, 0.579], ["O", 0.4197, 0.7061, 0.5886], ["Ga", 0.8016, 0.3416, 0.8297], ["O", 0.0335, 0.2711, 0.1493], ["Ga", 0.366, 0.2024, 0.8916], ["Ga", 0.1868, 0.6599, 0.9037], ["Ga", 0.9879, 0.094, 0.1302], ["O", 0.3875, 0.0558, 0.2568], ["O", 0.2502, 0.2205, 0.1943], ["O", 0.1936, 0.1792, 0.4292], ["O", 0.9913, 0.6289, 0.3442], ["O", 0.3954, 0.4381, 0.3361], ["Ga", 0.6338, 0.3824, 0.244], ["Ga", 0.262, 0.5109, 0.3789], ["O", 0.4415, 0.8054, 0.1821], ["Ga", 0.1442, 0.0868, 0.8591], ["O", 0.7171, 0.3823, 0.1031], ["O", 0.0373, 0.8478, 0.3295], ["O", 0.8379, 0.98, 0.6805], ["O", 0.8247, 0.5709, 0.9582], ["O", 0.3912, 0.1259, 0.0324], ["O", 0.6481, 0.3954, 0.8619], ["Ga", 0.8239, 0.8578, 0.0485], ["O", 0.5734, 0.9839, 0.7972], ["O", 0.7517, 0.1975, 0.7698], ["O", 0.8089, 0.8142, 0.8983], ["Ga", 0.4488, 0.9052, 0.2998], ["Ga", 0.8947, 0.7697, 0.3019], ["O", 0.4348, 0.365, 0.9163], ["O", 0.3024, 0.0592, 0.8338], ["Ga", 0.9628, 0.4971, 0.962], ["O", 0.863, 0.4464, 0.7361], ["O", 0.0931, 0.9318, 0.8635], ["O", 0.2165, 0.2702, 0.8993], ["O", 0.258, 0.2456, 0.6405], ["Mg", 0.5516, 0.8292, 0.0523], ["Ga", 0.4144, 0.2261, 0.6206], ["Ga", 0.0891, 0.6956, 0.653], ["O", 0.0303, 0.0979, 0.2861], ["Ga", 0.1119, 0.1708, 0.5871], ["Ga", 0.703, 0.0937, 0.1114], ["Ga", 0.1614, 0.2761, 0.0539], ["Ga", 0.1926, 0.4025, 0.6304], ["O", 0.5807, 0.9452, 0.3772], ["O", 0.4034, 0.9337, 0.6533], ["O", 0.639, 0.3239, 0.3959], ["Mg", 0.5989, 0.1271, 0.4068], ["Ga", 0.7903, 0.1171, 0.6298], ["O", 0.4868, 0.5765, 0.7538], ["O", 0.2406, 0.6533, 0.3011], ["Ga", 0.4081, 0.9414, 0.8207], ["O", 0.3252, 0.5966, 0.9568], ["O", 0.9594, 0.9397, 0.0837], ["O", 0.884, 0.3496, 0.2925], ["O", 0.0578, 0.0212, 0.5378], ["O", 0.9711, 0.7888, 0.6774], ["Ga", 0.2698, 0.4435, 0.9184], ["Mg", 0.5052, 0.4349, 0.4691], ["O", 0.8413, 0.4694, 0.4851], ["O", 0.6291, 0.1503, 0.2381], ["O", 0.2324, 0.4184, 0.074], ["Ga", 0.318, 0.085, 0.4048], ["O", 0.7012, 0.6837, 0.7353], ["O", 0.6411, 0.0862, 0.5698], ["Ga", 0.58, 0.6732, 0.6322], ["Mg", 0.2787, 0.7508, 0.1458], ["Mg", 0.4818, 0.17, 0.1648], ["O", 0.4333, 0.8268, 0.9213], ["O", 0.8526, 0.2024, 0.5136], ["O", 0.7771, 0.7262, 0.4083], ["O", 0.8375, 0.9377, 0.3716], ["O", 0.6022, 0.5692, 0.5132]]}, "structure_after_r2scan": {"lattice_angstrom": [[11.252, -0.037, -0.359], [-0.037, 11.647, -0.028], [-0.359, -0.028, 11.466]], "sites_fractional": [["O", 0.4459, 0.1691, 0.4674], ["O", 0.6389, 0.8289, 0.602], ["Mg", 0.3424, 0.395, 0.1833], ["O", 0.2871, 0.5025, 0.5363], ["O", 0.6964, 0.5512, 0.2705], ["Ga", 0.1198, 0.721, 0.3755], ["Ga", 0.0935, 0.8854, 0.0046], ["O", 0.1385, 0.4145, 0.329], ["O", 0.4995, 0.3636, 0.6243], ["Mg", 0.7715, 0.5863, 0.1179], ["O", 0.095, 0.5238, 0.8884], ["O", 0.9404, 0.4898, 0.1394], ["Ga", 0.8746, 0.3254, 0.1236], ["O", 0.6813, 0.9436, 0.081], ["Ga", 0.7327, 0.6748, 0.889], ["O", 0.1385, 0.7351, 0.0265], ["Ga", 0.5121, 0.4156, 0.7745], ["O", 0.4788, 0.1903, 0.7766], ["O", 0.0684, 0.54, 0.6228], ["Ga", 0.6193, 0.1231, 0.8378], ["Ga", 0.7352, 0.5885, 0.4256], ["Mg", 0.0053, 0.9551, 0.6763], ["Ga", 0.5558, 0.9538, 0.6493], ["Ga", 0.9872, 0.4791, 0.2972], ["Ga", 0.0057, 0.9876, 0.3838], ["O", 0.825, 0.7481, 0.1584], ["O", 0.6188, 0.6761, 0.0003], ["O", 0.9134, 0.3451, 0.9564], ["Ga", 0.3322, 0.5938, 0.6754], ["O", 0.2831, 0.4566, 0.7505], ["Mg", 0.8049, 0.8139, 0.7168], ["O", 0.0483, 0.1232, 0.7205], ["O", 0.219, 0.9223, 0.1145], ["Ga", 0.7384, 0.8904, 0.4749], ["O", 0.1741, 0.7566, 0.5277], ["Ga", 0.3221, 0.8282, 0.5519], ["Mg", 0.4677, 0.6598, 0.9082], ["O", 0.3403, 0.9203, 0.4237], ["O", 0.8397, 0.1622, 0.1074], ["O", 0.1201, 0.1121, 0.0204], ["Ga", 0.1284, 0.247, 0.2942], ["Ga", 0.9481, 0.4386, 0.61], ["Ga", 0.5883, 0.3362, 0.0034], ["Ga", 0.7976, 0.3262, 0.4254], ["O", 0.2239, 0.6963, 0.7509], ["Ga", 0.2764, 0.0656, 0.1196], ["O", 0.6204, 0.178, 0.9897], ["O", 0.5012, 0.3501, 0.145], ["O", 0.0589, 0.322, 0.5677], ["O", 0.4159, 0.7037, 0.5891], ["Ga", 0.8048, 0.3269, 0.8312], ["O", 0.0365, 0.2703, 0.1484], ["Ga", 0.3657, 0.1998, 0.8909], ["Ga", 0.1888, 0.6559, 0.904], ["Ga", 0.9865, 0.0953, 0.122], ["O", 0.3867, 0.0516, 0.2595], ["O", 0.2618, 0.2278, 0.1932], ["O", 0.1986, 0.1807, 0.4279], ["O", 0.985, 0.6293, 0.3496], ["O", 0.4014, 0.4514, 0.3322], ["Ga", 0.6284, 0.4088, 0.2404], ["Ga", 0.267, 0.5174, 0.3763], ["O", 0.4492, 0.8114, 0.1969], ["Ga", 0.135, 0.0861, 0.8534], ["O", 0.7171, 0.3895, 0.1066], ["O", 0.043, 0.8453, 0.3156], ["O", 0.8246, 0.9676, 0.6204], ["O", 0.834, 0.5761, 0.9581], ["O", 0.3947, 0.1323, 0.0377], ["O", 0.6543, 0.3845, 0.8623], ["Ga", 0.8174, 0.8636, 0.0469], ["O", 0.5684, 0.9734, 0.8153], ["O", 0.7666, 0.1694, 0.7898], ["O", 0.8042, 0.8203, 0.8935], ["Ga", 0.4666, 0.9129, 0.3143], ["Ga", 0.8843, 0.7809, 0.3061], ["O", 0.4361, 0.3641, 0.9124], ["O", 0.2959, 0.0554, 0.8397], ["Ga", 0.9717, 0.4992, 0.9785], ["O", 0.8383, 0.3749, 0.6913], ["O", 0.0805, 0.9342, 0.8534], ["O", 0.2137, 0.2686, 0.8935], ["O", 0.2688, 0.2401, 0.6403], ["Mg", 0.551, 0.8269, 0.064], ["Ga", 0.4315, 0.2187, 0.6187], ["Ga", 0.0835, 0.6929, 0.6494], ["O", 0.047, 0.0934, 0.2749], ["Ga", 0.1208, 0.1674, 0.5824], ["Ga", 0.6931, 0.096, 0.1201], ["Ga", 0.1586, 0.2746, 0.0475], ["Ga", 0.2018, 0.3928, 0.6203], ["O", 0.599, 0.956, 0.4045], ["O", 0.3916, 0.9274, 0.6639], ["O", 0.6347, 0.3439, 0.3866], ["Mg", 0.6169, 0.1331, 0.4202], ["Ga", 0.7768, 0.1198, 0.635], ["O", 0.4894, 0.5766, 0.7569], ["O", 0.2421, 0.6582, 0.3003], ["Ga", 0.4006, 0.9367, 0.8318], ["O", 0.3289, 0.5871, 0.9567], ["O", 0.9584, 0.9437, 0.0725], ["O", 0.8905, 0.3427, 0.2991], ["O", 0.0734, 0.0167, 0.5285], ["O", 0.9666, 0.7888, 0.6705], ["Ga", 0.2665, 0.4387, 0.9117], ["Mg", 0.5117, 0.4333, 0.4713], ["O", 0.8468, 0.4737, 0.4771], ["O", 0.6236, 0.1475, 0.2463], ["O", 0.2213, 0.4194, 0.0646], ["Ga", 0.3214, 0.0837, 0.4037], ["O", 0.715, 0.6644, 0.7319], ["O", 0.611, 0.0942, 0.6091], ["Ga", 0.5805, 0.6702, 0.6317], ["Mg", 0.2793, 0.764, 0.1546], ["Mg", 0.4672, 0.1869, 0.188], ["O", 0.4224, 0.8206, 0.9317], ["O", 0.7899, 0.1858, 0.4918], ["O", 0.7841, 0.7394, 0.427], ["O", 0.8479, 0.9381, 0.3647], ["O", 0.6045, 0.573, 0.5097]]}, "run_times": ["r²SCAN and HSE06 on the channel's crystal in our DFT code (4 atoms): 11 s on 16 vCPUs (Intel Xeon).", "melt, quench and vibrations of the glass with PET-MAD, 6 runs (120 atoms): 1,311 to 3,586 s each on 4 vCPUs (AMD EPYC, Intel Xeon).", "r²SCAN relaxation of the glass in our DFT code, 6 runs (120 atoms): 123 to 498 s each on 16 vCPUs (AMD EPYC, Intel Xeon).", "levels of the glass in our DFT code, once with HSE06 and twice with dielectric-dependent PBE0, 6 runs (120 atoms): 364 to 600 s each on 16 vCPUs (AMD EPYC).", "melt and quench of the insulator on the channel with PET-MAD, 10 runs (309 atoms): 1,534 to 2,349 s each on 16 vCPUs (AMD EPYC).", "r²SCAN relaxation of the stack in our DFT code, 10 runs (399 atoms): 363 to 916 s each on 16 vCPUs (Intel Xeon)."]}